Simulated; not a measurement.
{"formula": "CrSnS2", "space_group": "C2/m", "property": "relaxed structure and formation energy", "method": {"name": "r²SCAN", "program": "dft", "known_error": "On magnetic metals in our tests, it missed measured formation enthalpies by 0.08 eV per atom and volumes by 2% on average. Its competing phases and elements may have used any of our builds. Put on one zero, their energies agreed within 0.13 meV per atom in nine of ten, but about one magnetic run in fifty ended in another state."}, "notes": ["The values with spin–orbit coupling rest on a further run, with no atom moved and the spins started along c. All the others leave it out.", "The hull is built from a list of measured and predicted phases of these elements, in the same method. Most of those were relaxed by a learned potential and then loosely by DFT, which in a few left the potential's cell as it was.", "In our tests the cohesive energies of 22 transition metals missed by 0.4 eV per atom on average, and a compound carries its elements' errors in proportion.", "The states at the Fermi level are averaged over about 0.1 eV.", "Our list of phases has no other structure of this formula, so none was compared.", "Without a U, r²SCAN can turn an insulating sulfide or selenide with moments into a metal, as r²SCAN did GaV₄S₈ in our tests, though most such metals had no gap in HSE06 either.", "r²SCAN can give a metal moments that are too large, or that the real one lacks, and can choose the wrong order."], "caution": "Some of these results are doubtful; see the notes after them.", "values": {"formation_energy_eV_per_atom": -0.736, "energy_above_hull_meV_per_atom": 39, "cohesive_energy_eV_per_atom": 3.9, "band_gap_eV": 0.0, "states_at_fermi_level_per_eV_per_atom": 0.19, "unenhanced_sommerfeld_coefficient_mJ_per_K2_per_mol_of_atoms": 0.44, "density_g_per_cm3": 4.67, "volume_Å3_per_atom": 20.88, "magnetic_order": "antiferromagnetic", "kind_of_order_is_decided_in_this_method": true, "net_moment_μB_per_formula_unit": 0.0, "formation_energy_with_spin_orbit_eV_per_atom": -0.732, "band_gap_with_spin_orbit_eV": 0.0, "states_at_fermi_level_with_spin_orbit_per_eV_per_atom": 0.19, "dimensions_of_bonding": 3, "is_polar": false, "nearest_neighbours_Å": {"Cr–S": 2.38, "Sn–S": 2.74}, "neighbours": {"Cr": "6 S at 2.38 Å [CrS₆ octahedron, angles 87 to 93°]", "Sn": "2 S at 2.74 Å (180° apart) and 6 Sn (4 at 3.44 and 2 at 3.47 Å)", "S": "3 Cr at 2.38 Å and 1 Sn at 2.74 Å"}, "shortest_distances_of_other_pairs_Å": {"Cr–Cr": 3.44}, "lowest_mixture_of_other_formulas": [{"formula": "Cr2S3", "space_group": "R-3", "share_of_atoms": 0.625, "formation_energy_eV_per_atom": -1.044, "structure_is_from": "the Materials Project"}, {"formula": "SnS", "space_group": "Pnma", "share_of_atoms": 0.25, "formation_energy_eV_per_atom": -0.488, "structure_is_from": "the Materials Project"}, {"formula": "Sn", "share_of_atoms": 0.125}], "energy_above_that_mixture_meV_per_atom": 39}, "structure": {"cell": {"a": 5.95, "b": 3.471, "c": 8.324, "beta": 103.74}, "sites": [["Cr", "2a", 0, 0, 0], ["Sn", "2d", 0, 0.5, 0.5], ["S", "4i", 0.3887, 0, 0.1614]], "relaxed_in": "r²SCAN", "before_relaxation": {"source": "a calculated one from the Alexandria database", "space_group": "C2/c", "cell": {"a": 5.988, "b": 3.515, "c": 15.997, "beta": 100.28}, "sites": [["Cr", "4a", 0, 0, 0], ["Sn", "4e", 0, 0.3668, 0.25], ["S", "8f", 0.1264, 0.4985, 0.9198]]}}, "notes_on_the_results": {"notes": ["DFT reaches this structure both by itself and after a learned potential has taken the relaxation's first steps. No distortion of lower symmetry was looked for, except any that an order of spins or orbitals brings, so the crystal may be unstable against one.", "The crystal's structure is within 0.1 Å of space group R-3m.", "The crystal's relaxation began in space group C2/c with 8 atoms in the primitive cell, and ended within 0.03 Å of the higher symmetry of space group C2/m.", "Through its 6 S, Cr shares edges with 6 Cr. That count leaves out Sn.", "The formation energy is relative to antiferromagnetic bcc Cr, grey Sn and orthorhombic S₈.", "In its magnetic order, a distortion shifts atoms by up to 0.03 Å, which is averaged out in the structure that is given."]}, "run_times": {"relaxation_and_ground_state": ["The learned potential PET-OMat, first guess at the structure, which DFT may not use (8 atoms): 8 s on 4 vCPUs (Intel Xeon).", "r²SCAN single point, 6 runs (8 atoms): from 9 s (60 k-points, spin-polarised) to 25 s (200 k-points, spin-polarised, light settings) on 4 vCPUs (Intel Xeon), summing to 1.8 min.", "r²SCAN single point, 10 runs (spin-polarised): from 7 s (8 atoms, 240 k-points, light settings) to 28 s (32 atoms, 54 k-points, light settings) on 16 vCPUs, summing to 2.4 min.", "r²SCAN relaxation, 12 runs (spin-polarised): from 9 s (8 atoms, 96 k-points, 6 steps) to 2.0 min (32 atoms, 72 k-points, 9 steps) on 16 vCPUs, summing to 10 min.", "r²SCAN single point with band energies (16 atoms, 270 k-points, bands at 180 k-points, spin-polarised): 43 s on 16 vCPUs (Intel Xeon).", "r²SCAN single point with density of states (16 atoms, 81 k-points, 648-point k-mesh for the density of states, spin-polarised): 19 s on 16 vCPUs (AMD EPYC).", "r²SCAN+SOC single point with density of states (16 atoms, 81 k-points, 648-point k-mesh for the density of states): 76 s on 16 vCPUs (AMD EPYC).", "Together these used 4.1 vCPU-hours."]}}